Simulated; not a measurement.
{"material": "amorphous Nb₅₀Zr₅₀ oxide", "nominal_atomic_percent": {"Nb": 15.38, "O": 69.23, "Zr": 15.38}, "how_its_cells_were_made": "The learned potential PET-MAD-S 1.6 cooled 6 melts of about 104 atoms (starting temperature 3700 to 4300 K) at 81 to 94 K/ps, with its pressure corrected to DFT's, to 45% of their starting temperature, and then to 300 K in a few ps. VASP, in r²SCAN+rVV10 without spin, then relaxed each glass's atoms and volume at 0 K. Springs kept the hot anions from pairing. So fast a quench leaves more disorder than a real glass has, and the composition may really crystallise or unmix.", "cell": "Number 3 of 6. One cell's values scatter about the glass's.", "atoms_in_the_cell": {"Nb": 16, "O": 72, "Zr": 16}, "structure": {"method": "A learned potential's quench, last relaxed in r²SCAN+rVV10 by our DFT code.", "cubic_cell_side_angstrom": 11.142, "positions_angstrom": {"Nb": [[5.64, 8.15, 2.48], [2.5, 5.68, 6.6], [10.86, 1.16, 3.05], [10.07, 8.87, 1.58], [10.97, 3.45, 6.15], [9.79, 9.25, 8.57], [2.75, 0.97, 7.04], [0.83, 11.1, 9.84], [6.02, 2.2, 0.72], [2.98, 4.26, 1.05], [4.12, 3.6, 9.01], [1.97, 10.29, 4.04], [1.22, 7.47, 10.3], [8.03, 5.41, 4.62], [4.4, 7.11, 11.0], [7.87, 8.35, 6.28]], "O": [[8.47, 9.77, 4.92], [3.07, 8.02, 10.06], [3.0, 10.59, 5.73], [8.0, 9.59, 1.15], [6.85, 6.47, 6.21], [8.45, 9.96, 7.27], [6.36, 7.17, 1.0], [4.22, 8.49, 4.02], [3.38, 6.2, 4.88], [7.96, 5.18, 2.84], [10.09, 1.93, 1.46], [9.52, 4.38, 10.24], [0.19, 2.76, 4.0], [4.82, 5.54, 9.88], [0.52, 7.92, 0.83], [9.8, 4.63, 4.89], [2.02, 10.97, 8.27], [2.66, 5.95, 0.16], [1.34, 3.31, 1.46], [4.57, 1.28, 6.14], [9.01, 7.34, 1.21], [1.35, 0.39, 2.46], [0.88, 1.75, 10.17], [7.01, 3.95, 5.14], [10.34, 4.72, 1.52], [7.41, 2.0, 7.75], [1.64, 8.57, 4.78], [4.72, 3.69, 1.45], [4.36, 6.62, 7.25], [5.7, 3.07, 9.99], [10.87, 9.48, 6.47], [6.17, 9.86, 3.26], [7.75, 6.19, 10.22], [8.38, 9.99, 9.8], [5.28, 4.0, 7.46], [2.19, 10.46, 10.94], [9.41, 1.88, 10.15], [2.32, 5.22, 2.69], [0.38, 6.03, 9.59], [3.68, 1.9, 8.43], [9.73, 7.51, 7.29], [8.9, 7.23, 4.99], [6.62, 0.84, 4.82], [9.29, 1.07, 4.28], [4.52, 1.1, 0.84], [2.68, 4.64, 8.12], [0.38, 0.01, 4.69], [0.54, 6.49, 3.86], [5.69, 7.88, 9.8], [6.34, 6.94, 3.8], [10.5, 8.65, 3.29], [0.6, 8.89, 9.2], [2.92, 3.46, 10.5], [7.27, 1.2, 1.85], [1.21, 6.92, 6.83], [10.49, 11.04, 8.44], [6.01, 9.04, 5.96], [2.26, 9.17, 2.44], [7.45, 3.63, 0.51], [1.46, 4.49, 5.52], [1.46, 2.13, 6.55], [10.52, 4.54, 7.53], [3.7, 11.14, 3.4], [7.02, 1.18, 10.52], [4.08, 7.0, 1.91], [9.65, 10.82, 2.27], [10.59, 10.4, 11.14], [9.57, 7.81, 9.88], [7.48, 7.81, 8.18], [9.99, 1.97, 6.57], [7.8, 4.79, 8.24], [4.73, 9.2, 0.96]], "Zr": [[9.48, 5.95, 8.82], [10.85, 3.1, 0.03], [8.47, 5.33, 0.87], [0.43, 4.61, 3.13], [7.84, 11.03, 3.36], [10.97, 7.74, 5.46], [9.8, 11.12, 6.07], [6.21, 6.17, 8.39], [7.83, 2.98, 9.47], [7.59, 8.25, 10.63], [5.05, 7.23, 5.45], [3.41, 10.64, 1.32], [5.02, 10.71, 4.92], [2.44, 7.24, 3.29], [8.71, 0.32, 0.24], [6.25, 2.49, 6.32]]}}, "density": {"method": "The volume that VASP's r²SCAN+rVV10 gave after the learned potential's quench.", "known_error": "It was 4% from the measured density (root mean square) in 45 oxide glasses and dense films.", "g_per_cm3": 4.92}, "thermal_conductivity": {"method": "Calculated by the harmonic theory of Allen and Feldman, in r²SCAN+rVV10 without spin, by our plane-wave PAW DFT code. That relaxed the cell's atoms again at its volume, to 0.003 eV/Å, and found its force constants by perturbation theory, at 500 eV and Γ. They were interpolated to 4×4×4 wavevectors, with the long-ranged forces of the Born charges. A mode's diffusivity sums its couplings to the others by the heat flux, and we gave that sum's delta function a Gaussian's standard deviation of 1.1 meV, which is four spacings of the lower half of the modes. The modes have Bose–Einstein statistics, and the structure is frozen at every temperature. Anharmonicity, the long free paths of sound waves, any electrons' heat and a film's interfaces are left out.", "known_error": "It usually reads low, and it failed its check on films. For about 55 bulk oxide glasses at room temperature, it gave a median 0.8 of the measured value, and 0.65 to 1.1 for eight in ten. About a quarter of those were measured as diffusivities, which we multiplied by our own heat capacities. For 19 oxide and nitride films the median was 0.8 too, but that range was 0.5 to 1.6, and it predicted the changes between one laboratory's films no better than assuming none. In–Zn and In–Ga–Zn oxides read 0.45 to 0.75, and no oxide of Hf or Zr could be checked. Other temperatures are nearly unchecked, and the cold values can be much lower still, as Si₃N₄'s was at 100 K.", "at_300_k_w_per_m_k": 0.888, "along_x_y_and_z_at_300_k_w_per_m_k": [0.915, 0.873, 0.875], "by_temperature_w_per_m_k": {"100 K": 0.434, "150 K": 0.609, "200 K": 0.734, "250 K": 0.824, "300 K": 0.888, "400 K": 0.968, "500 K": 1.01, "600 K": 1.04}}, "dielectric_response": {"method": "Perturbation theory in r²SCAN+rVV10 by our DFT code, on a shifted 2×2×2 mesh, with the ions' part from the harmonic modes at Γ. One soft mode can dominate that part in a cell.", "known_error": "These weren't themselves checked against measurements. In 356 oxide cells both constants were a median 2% above those of a method in VASP, whose static constant erred by about 25% against measured oxides. That one was 1.6 to 1.8 times too high for five of nine films with much La or Zr, and only 0.4 to 0.6 of the four highest measured constants, those of Nb₂O₅, SrTa₂O₆, LaLuO₃ and a bismuth borate.", "electronic_dielectric_constant": 4.76, "static_dielectric_constant": 25.1, "mean_born_charges_e": {"Nb": 6.17, "O": -2.57, "Zr": 5.39}}, "run_times": ["r²SCAN+rVV10 relaxation, perturbation theory with a field and Allen–Feldman sums in our DFT code (104 atoms): 561 s on 16 vCPUs (AMD EPYC)."]}